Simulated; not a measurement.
{"formula": "La3MgAg2", "space_group": "P4/mmm", "property": "Bader charges", "method": {"name": "r²SCAN, with Bader's analysis of the density", "program": "our DFT code", "known_error": "In our tests on over 100 crystals, our DFT code's and VASP's mean charges of an element differed by 0.01 e in the median, and by about 0.3 e at most, in perchlorates, where our DFT code's match a calculation with all the electrons."}, "notes": ["Sites are numbered by element in the order of the structure's list, and are given only where an element's atoms differ by 0.05 e or more.", "A Bader charge is not an oxidation state: in a salt it's usually smaller, and in an alloy it also counts how the atoms share the space.", "Our own script averages the atoms' charges, and gives any maximum of the density on a bond between two like atoms of a non-metal or metalloid to those atoms.", "Electrons between the atoms, as in an electride, count as an atom's unless the density has a maximum there."], "caution": "The crystal's structure or ground state is in some doubt; see the notes after the results.", "values": {"mean_charges_e": {"La": 1.1, "Mg": -0.51, "Ag": -1.39}, "charges_of_unlike_sites_e": {"La1": 1.33, "La2": 0.98}, "mean_basin_volumes_Å3": {"La": 27.5, "Mg": 28.1, "Ag": 31.7}}, "structure": {"cell": {"a": 3.873, "c": 11.596}, "sites": [["La", "1a", 0, 0, 0], ["La", "2g", 0, 0, 0.3216], ["Mg", "1d", 0.5, 0.5, 0.5], ["Ag", "2h", 0.5, 0.5, 0.166]], "relaxed_in": "r²SCAN", "starting_structure": "a calculated one from the Alexandria database"}, "ground_state": {"method": "r²SCAN", "program": "our DFT code", "energy_above_hull_meV_per_atom": 17, "magnetic_order": "ferromagnetic", "kind_of_order_is_decided_in_this_method": false}, "notes_on_the_results": {"notes": ["The remaining notes are on the crystal's structure and ground state.", "The magnetic order is undecided, since the lowest states are too close to rank with confidence. DFT often gives a metal weak moments that the real one lacks, so this one's may not be real."]}, "run_times": {"this_property": ["Our DFT code, r²SCAN single point with Bader charges (6 atoms, 486 k-points, spin-polarised): 84 s on 4 vCPUs (AMD EPYC)."]}}